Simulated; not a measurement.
{"subject": "Diffusion of one Ru adatom on monolayer MoTe₂", "series": ["Adatoms on monolayer MoTe₂, in which the adatom changes", "Ru adatoms on free-standing monolayers, in which the monolayer changes"], "substrate": "The cell has Mo₁₆Te₃₂ and one adatom, in 14.16 × 14.16 Å at 60°, and is 19.1 Å high. The sheet is free-standing, with no atom held, and its unstrained r²SCAN+rVV10 lattice constant is 3.540 Å. The clean slab was relaxed in each semilocal method, also from one random shake, which found nothing lower by over 0.02 eV.", "method": {"r²SCAN+rVV10": "Plane-wave PAW in the DFT code, with a cutoff of 450 eV (the middle of a smooth one), 2 × 2 k-points centred on Γ, Gaussian smearing of 0.01 eV extrapolated to zero, and a dipole correction. Spin is collinear, with a free moment. Each site and saddle is converged to 0.03 eV/Å on DFT's own forces, and each saddle's DFT curvature along its path is negative or nearly zero, unless a doubt says otherwise. Forces had an SCF tolerance of 1e-6 eV an atom, which is looser than the default. Each energy had the default, and the program's search for lower electronic states.", "rev-vdW-DF2": "Converged in the same way at its own lattice constant (-0.0%), with a cutoff of 420 eV. Its points began at r²SCAN+rVV10's, and it had no search of its own for other sites or paths.", "PBEsol": "Converged in the same way at its own lattice constant (-1.4%), with a cutoff of 420 eV. Its points began at r²SCAN+rVV10's, and it had no search of its own for other sites or paths.", "HSE06+D3(BJ)": "Single points on r²SCAN+rVV10's structures, at 420 eV, with the search for lower electronic states. D3 has its published weights, under which its coefficients can jump along a path, so the barriers are HSE06's without it. Only each route's highest saddle was repeated.", "search": "The learned potential PET-MAD-S v1.6.0 and then PET-OMat-S v1.0.0, corrected to this case's 33 r²SCAN+rVV10 points, proposed the structures. From 8 unlike places it found 2 sites and traced 2 paths between sites. Exchange with the surface's atoms isn't covered. Every energy here is DFT's, but which sites a saddle joins, and the stability of each point in other directions, rest on that corrected potential.", "left_out": "The energies have no zero-point or thermal part, and no spin–orbit coupling. The cell is neutral, and the surface has no defects but those named."}, "known_errors": ["Against 87 measured barriers on flat faces, mostly of metals, r²SCAN+rVV10's median error is 26% (0.08 eV), more often too high than too low, which misses our mark of 20%. Between cases that share an adatom or a substrate and differ by over 0.1 eV, it has the right order in 169 of 186 pairs, with a mean error of 47% of the mean difference. The measurements have errors too, and those of different laboratories sometimes differ severalfold. Only 9 of them aren't on metals (Ge(001), Si(001), TiO2(110), graphene), and there the median error is 31% (0.09 eV), or 26% in PBEsol.", "Against 26 measured adsorption energies of metal atoms, nearly all on metals, r²SCAN+rVV10's median error is 26% (0.53 eV; always guessing the measured median gives 15%), and it binds too strongly in 21. That misses our mark of 10%.", "A harder search from other starts, begun on another potential, was made for 10 random cases of this sort. It changed 1 of 8 barriers by over 0.03 eV (+0.03 eV), and 1 more had a value in only one of the searches. Rearranged structures are only met by chance, and it met one over 0.1 eV below the usual search's lowest in none of those cases. In one its lowest site was 0.4 eV (15%) higher.", "In 5 random cases on sheets, a wider cell changed barriers by a mean of 0.01 eV (2% of their mean size) and at most 0.02 eV, and adsorption energies by a mean of 0.03 eV (1% of their mean size) and at most 0.08 eV. In 1 case the larger cell gave no barrier."], "meanings": "An adsorption energy is from the clean slab and the free atom, and is negative where the atom binds. A barrier for hopping is the highest saddle on the lowest route that was found from the adatom's lowest site to a copy of it, less that site's energy. A structure counts as rearranged, and not as a site, if an atom of the slab has left its place, or if the adatom lies over 2 Å below where it would touch the slab from above (by covalent radii).", "doubts": ["Some of these results are doubtful; see the notes after them."], "energies_eV": {"barrier for hopping, in the easiest direction": {"r²SCAN+rVV10": 0.887, "rev-vdW-DF2": 0.943, "PBEsol": 1.047, "HSE06": 0.799}, "adsorption energy": {"r²SCAN+rVV10": -2.692, "rev-vdW-DF2": -3.014, "PBEsol": -3.571, "HSE06+D3(BJ)": -2.664}, "adsorption energy in the rearranged structure": {"r²SCAN+rVV10": -4.134}}, "agreement_between_methods": ["The barrier for hopping spans 0.248 eV among these 4 methods, or 27% of their mean size.", "The adsorption energy spans 0.907 eV among these 4 methods, or 30% of their mean size.", "They agree on the sign of each energy that more than one of them gives."], "rates_per_second": {"about": "At 25, 100, 250 and 400 °C, for crossing one copy of that saddle from the site that its barrier counts from, by transition-state theory with no tunnelling or recrossing. Every method takes r²SCAN+rVV10's prefactors, which treat the adatom alone, on a held slab, as a quantum harmonic oscillator. The prefactors haven't been checked against measurements, and an error of 0.1 eV in a barrier changes a rate 49-fold at 25 °C and 5.6-fold at 400 °C.", "hopping, in the easiest direction": {"prefactor": "7.0e12, 6.9e12, 6.8e12, 6.7e12 (from vibrations of 4.6, 5.3 and 5.3 THz at the site, and 4.2 and 4.7 THz across the saddle)", "r²SCAN+rVV10": "7.1e-3, 7.2e0, 1.9e4, 1.5e6", "rev-vdW-DF2": "8.0e-4, 1.3e0, 5.6e3, 5.9e5", "PBEsol": "1.4e-5, 5.0e-2, 5.5e2, 9.8e4", "HSE06": "2.2e-1, 1.1e2, 1.4e5, 7.0e6", "fastest_over_slowest": "1.6e4, 2.2e3, 2.4e2, 72"}}, "routes_in_r²SCAN+rVV10": {"barrier for hopping, in the easiest direction": "Routes of this height span the whole plane. On the corrected potential one of them has 1 move, of 3.5 Å, and advances by (-1.8, -3.1) Å."}, "sites_and_saddles_in_r²SCAN+rVV10": {"lowest site": {"place": "the site above Mo", "nearest_neighbours_A": "3 Te at 2.50, 1 Mo at 2.84", "height_over_the_clean_slab's_outermost_atom_A": 1.18, "most_displaced_atom_of_the_slab": "Te, by 0.23 Å", "adatom's_Bader_charge_e": -0.09, "adatom's_Hirshfeld_moment_muB": 1.33, "cell's_moment_muB": 2.0, "highest_filled_and_lowest_empty_level_at_the_sampled_k_points_from_the_vacuum_eV": {"r²SCAN+rVV10": [-4.74, -3.98], "HSE06+D3(BJ)": [-4.92, -3.58]}, "atoms_around_the_adatom_A": "Ru 0.00 0.00 0.00; Te 0.00 -2.25 -1.08; Te 1.95 1.13 -1.08; Te -1.95 1.13 -1.08; Mo 0.00 0.00 -2.84; Te 3.56 -2.05 -1.17; Te 0.00 4.11 -1.17; Te -3.56 -2.05 -1.17"}, "saddle of the hop": {"energy_over_the_lowest_site_eV": 0.887, "place": "0.7 Å from a hexagon's centre", "nearest_neighbours_A": "2 Te at 2.50, 1 Te at 2.99", "height_over_the_clean_slab's_outermost_atom_A": 1.54, "most_displaced_atom_of_the_slab": "Te, by 0.18 Å", "adatom's_Bader_charge_e": 0.06, "adatom's_Hirshfeld_moment_muB": 1.74, "cell's_moment_muB": 2.0, "highest_filled_and_lowest_empty_level_at_the_sampled_k_points_from_the_vacuum_eV": {"r²SCAN+rVV10": [-4.5, -3.72], "HSE06+D3(BJ)": [-4.63, -3.5]}, "adatom's_rough_share_of_the_motion_along_the_path": 0.95, "atoms_around_the_adatom_A": "Ru 0.00 0.00 0.00; Te 1.94 -0.30 -1.54; Te -1.94 -0.30 -1.54; Te 0.00 2.58 -1.51; Mo 0.00 -1.31 -3.27; Te 0.00 -3.38 -1.50; Mo 1.82 1.70 -3.35; Mo -1.82 1.70 -3.35"}, "other site 1": {"energy_over_the_lowest_site_eV": 0.744, "place": "a hexagon's centre", "nearest_neighbours_A": "3 Te at 2.64", "height_over_the_clean_slab's_outermost_atom_A": 1.74, "most_displaced_atom_of_the_slab": "Te, by 0.09 Å", "adatom's_Bader_charge_e": 0.02, "adatom's_Hirshfeld_moment_muB": 1.62, "cell's_moment_muB": 2.0, "highest_filled_and_lowest_empty_level_at_the_sampled_k_points_from_the_vacuum_eV": {"r²SCAN+rVV10": [-4.47, -3.65]}, "atoms_around_the_adatom_A": "Ru 0.00 0.00 0.00; Te 0.00 1.96 -1.77; Te 1.69 -0.98 -1.77; Te -1.69 -0.98 -1.77; Mo 1.79 1.03 -3.60; Mo -1.79 1.03 -3.60; Mo 0.00 -2.07 -3.60"}, "rearranged structure": {"energy_over_the_lowest_site_eV": -1.441, "place": "beneath the surface", "nearest_neighbours_A": "2 Mo at 2.49, 1 Mo at 2.51, 1 Te at 2.68, 4 Te at 2.69, 1 Te at 2.71", "height_over_the_clean_slab's_outermost_atom_A": -1.81, "most_displaced_atom_of_the_slab": "Mo, by 0.47 Å", "adatom's_Bader_charge_e": -0.31, "adatom's_Hirshfeld_moment_muB": 0.48, "cell's_moment_muB": 2.0, "highest_filled_and_lowest_empty_level_at_the_sampled_k_points_from_the_vacuum_eV": {"r²SCAN+rVV10": [-4.35, -4.18]}, "atoms_around_the_adatom_A": "Ru 0.00 0.00 0.00; Mo -2.14 1.26 0.04; Mo 2.14 1.27 0.05; Mo 0.00 -2.51 -0.03; Te 0.00 2.07 -1.69; Te 1.77 -1.06 -1.72; Te 1.78 -1.03 1.73; Te -1.77 -1.04 1.73; Te -1.78 -1.06 -1.72; Te 0.00 2.08 1.74; Mo 3.61 -2.08 0.01; Mo -3.61 -2.09 0.01; Mo 0.00 4.18 0.03"}}, "clean_surface": {"band_edges_on_a_Γ_centred_3x3_mesh_from_the_vacuum_eV": {"r²SCAN+rVV10": [-5.07, -3.9], "HSE06+D3(BJ)": [-5.21, -3.7]}, "the_same_at_the_k_points_of_the_adatom's_runs,_which_can_miss_the_edges": {"r²SCAN+rVV10": [-5.17, -3.78], "HSE06+D3(BJ)": [-5.31, -3.57]}}, "free_atom": {"moment_muB": {"r²SCAN+rVV10": 4.0, "rev-vdW-DF2": 4.0, "PBEsol": 4.0, "HSE06+D3(BJ)": 4.0}}, "notes_on_the_results": {"doubts": ["The search met a structure in which the atom has gone beneath the surface, or displaced or reacted with its atoms, and which is 1.44 eV lower in r²SCAN+rVV10. So any barriers are those of a metastable adatom, and the barrier to that structure, which wasn't calculated, may be lower.", "For the saddle of the hop, the program warned in HSE06+D3(BJ) that it couldn't confirm the electronic state as the lowest."]}, "run_times": ["r²SCAN+rVV10 scan of a sheet's lattice constant in the DFT code (3 atoms): 17 s on 8 vCPUs (AMD EPYC).", "r²SCAN+rVV10 relaxation of a clean slab (48 atoms): 219 s on 16 vCPUs (AMD EPYC).", "search for sites and paths on the learned potential PET-MAD-S v1.6.0 (49 atoms): 56 s on 8 vCPUs (Intel Xeon).", "r²SCAN+rVV10 single points that steer the search in the DFT code, 5 runs (49 atoms): 197 to 1,384 s each on 16 vCPUs (AMD EPYC, AMD EPYC 9755, Intel Xeon).", "search for sites and paths on the learned potential PET-OMat-S v1.0.0, corrected to the DFT points so far, 4 runs (49 atoms): 107 to 393 s each on 8 vCPUs (AMD EPYC).", "r²SCAN+rVV10 points that settle a minimum, and its search for lower states, in the DFT code, 3 runs (49 atoms): 403 to 1,320 s each on 16 vCPUs (Intel Xeon).", "r²SCAN+rVV10 points that settle a saddle, and its search for lower states, in the DFT code, 2 runs (49 atoms): 969 to 1,214 s each on 16 vCPUs (Intel Xeon).", "r²SCAN+rVV10 single point of a clean slab, with the search for lower states, in the DFT code (48 atoms): 441 s on 16 vCPUs (Intel Xeon).", "r²SCAN+rVV10 states of a free atom in the DFT code (1 atoms): 40 s on 8 vCPUs (AMD EPYC).", "r²SCAN+rVV10 single point of a clean slab, for its band edges, in the DFT code (48 atoms): 10 s on 32 vCPUs (Intel Xeon).", "r²SCAN+rVV10 single points for the adatom's vibrations in the DFT code, 2 runs (49 atoms): 528 to 691 s each on 16 vCPUs (AMD EPYC 9755).", "rev-vdW-DF2 scan of a sheet's lattice constant in the DFT code (3 atoms): 22 s on 8 vCPUs (AMD EPYC).", "rev-vdW-DF2 relaxation of a clean slab, 2 runs (48 atoms): 20 to 241 s each on 16 vCPUs (Intel Xeon 6975P-C, Intel Xeon Platinum 8488C).", "rev-vdW-DF2 single point of a clean slab, with the search for lower states, in the DFT code (48 atoms): 79 s on 16 vCPUs (AMD EPYC).", "rev-vdW-DF2 states of a free atom in the DFT code (1 atoms): 24 s on 8 vCPUs (AMD EPYC).", "rev-vdW-DF2 points that settle a minimum, and its search for lower states, in the DFT code (49 atoms): 420 s on 16 vCPUs (Intel Xeon).", "rev-vdW-DF2 points that settle a saddle, and its search for lower states, in the DFT code (49 atoms): 777 s on 16 vCPUs (Intel Xeon).", "PBEsol scan of a sheet's lattice constant in the DFT code (3 atoms): 17 s on 8 vCPUs (AMD EPYC).", "PBEsol relaxation of a clean slab, 2 runs (48 atoms): 15 to 191 s each on 16 vCPUs (AMD EPYC, Intel Xeon).", "PBEsol single point of a clean slab, with the search for lower states, in the DFT code (48 atoms): 82 s on 16 vCPUs (Intel Xeon).", "PBEsol states of a free atom in the DFT code (1 atoms): 14 s on 8 vCPUs (AMD EPYC).", "PBEsol points that settle a minimum, and its search for lower states, in the DFT code (49 atoms): 347 s on 16 vCPUs (Intel Xeon).", "PBEsol points that settle a saddle, and its search for lower states, in the DFT code (49 atoms): 1,894 s on 16 vCPUs (AMD EPYC).", "HSE06+D3(BJ) single point of a clean slab, with the search for lower states, in the DFT code (48 atoms): 46 s on one H100.", "HSE06+D3(BJ) states of a free atom in the DFT code (1 atoms): 29 s on 8 vCPUs (AMD EPYC).", "HSE06+D3(BJ) single point of a clean slab, for its band edges, in the DFT code (48 atoms): 9 s on one H100.", "HSE06+D3(BJ) single points, with the search for lower states, in the DFT code (49 atoms): 188 s on one H100."]}